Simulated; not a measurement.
{"formula": "Y3Ag4In2", "space_group": "C2/m", "property": "relaxed structure and formation energy", "method": {"name": "r²SCAN", "program": "dft", "known_error": "On alloys and other crystals with few anions or none in our tests, it missed measured formation enthalpies by 0.05 eV per atom and volumes by 1.5% on average. Its competing phases and elements may have used any of our builds. Put on one zero, their energies agreed within 0.13 meV per atom in nine of ten, but about one magnetic run in fifty ended in another state."}, "notes": ["A learned potential took the relaxation's first steps, and DFT finished it. No distortion of lower symmetry was looked for, except any that an order of spins or orbitals brings, so the crystal may be unstable against one.", "The hull is built from a list of measured and predicted phases of these elements, in the same method. Most of those were relaxed by a learned potential and then loosely by DFT, which in a few left the potential's cell as it was.", "In our tests the cohesive energies of 22 transition metals missed by 0.4 eV per atom on average, and a compound carries its elements' errors in proportion.", "The states at the Fermi level are averaged over about 0.1 eV.", "A label such as Y1 counts that element's sites, in the structure's order.", "The formation energy is relative to hcp Y (ferromagnetic in r²SCAN, unlike the real metal; the moments lower that metal by about 40 meV per Y atom), fcc Ag and tetragonal In.", "Our list of phases has no other structure of this formula, so none was compared."], "values": {"formation_energy_eV_per_atom": -0.406, "energy_above_hull_meV_per_atom": 41, "cohesive_energy_eV_per_atom": 3.59, "band_gap_eV": 0.0, "states_at_fermi_level_per_eV_per_atom": 0.55, "unenhanced_sommerfeld_coefficient_mJ_per_K2_per_mol_of_atoms": 1.3, "density_g_per_cm3": 7.42, "volume_Å3_per_atom": 23.06, "magnetic_order": "none", "dimensions_of_bonding": 3, "is_polar": false, "nearest_neighbours_Å": {"Ag–Ag": 2.75, "Ag–In": 2.75, "Y–Ag": 3.09}, "neighbours": {"Y1": "8 Ag (4 at 3.25, 2 at 3.33 and 2 at 3.38 Å), 4 In at 3.35 Å and 2 Y at 3.56 Å", "Y2": "8 Ag at 3.09 to 3.42 Å, 4 In (1 at 3.23, 2 at 3.28 and 1 at 3.34 Å) and 2 Y at 3.47 and 3.56 Å", "Ag1": "3 In (2 at 2.75 and 1 at 3.11 Å), 1 Ag at 2.78 Å and 6 Y at 3.22 to 3.42 Å", "Ag2": "2 Ag at 2.75 Å, 1 In at 2.76 Å and 6 Y at 3.09 to 3.33 Å", "In": "4 Ag (2 at 2.75, 1 at 2.76 and 1 at 3.11 Å) and 6 Y at 3.23 to 3.35 Å"}, "lowest_mixture_of_other_formulas": [{"formula": "YAgIn", "space_group": "P-62m", "share_of_atoms": 0.667, "formation_energy_eV_per_atom": -0.513, "structure_is_by_analogy": true}, {"formula": "YAg2", "space_group": "I4/mmm", "share_of_atoms": 0.333, "formation_energy_eV_per_atom": -0.315, "structure_is_from": "the Materials Project"}], "energy_above_that_mixture_meV_per_atom": 41}, "structure": {"cell": {"a": 10.986, "b": 4.73, "c": 8.976, "beta": 117.11}, "sites": [["Y", "2a", 0, 0, 0], ["Y", "4i", 0.345, 0, 0.3192], ["Ag", "4i", 0.0745, 0, 0.4094], ["Ag", "4i", 0.2806, 0, 0.9457], ["In", "4i", 0.3698, 0, 0.7038]], "relaxed_in": "r²SCAN", "before_relaxation": {"source": "a calculated one from the Alexandria database", "space_group": "C2/m", "cell": {"a": 11.02, "b": 4.771, "c": 9.072, "beta": 117.78}, "sites": [["Y", "2a", 0, 0, 0], ["Y", "4i", 0.3438, 0, 0.3212], ["Ag", "4i", 0.0719, 0, 0.4069], ["Ag", "4i", 0.2823, 0, 0.9472], ["In", "4i", 0.3714, 0, 0.7055]]}}, "notes_on_the_results": {"notes": ["No lower state came from starting with parallel or opposed spins."]}, "run_times": {"relaxation_and_ground_state": ["The learned potential PET-MAD, first guess at the structure, which DFT may not use (9 atoms): 11 s on 4 vCPUs (AMD EPYC).", "r²SCAN single point, 4 runs (9 atoms): from 13 s (192 k-points, light settings) to 23 s (60 k-points, spin-polarised) on 4 vCPUs (AMD EPYC), summing to 64 s.", "r²SCAN single point, 9 runs: from 8 s (9 atoms, 192 k-points, spin-polarised, light settings) to 29 s (18 atoms, 96 k-points, spin-polarised, light settings) on 16 vCPUs, summing to 2.0 min.", "r²SCAN relaxation, 2 runs (9 atoms): 13 s (192 k-points, 5 steps) and 19 s (432 k-points, 4 steps) on 16 vCPUs (AMD EPYC).", "r²SCAN single point with band energies (9 atoms, 240 k-points, bands at 315 k-points): 20 s on 16 vCPUs (AMD EPYC).", "Together these used 51 vCPU-minutes."]}}